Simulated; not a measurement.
{"pair": "Co–Ir", "atomic_numbers": [27, 77], "series": ["Short-range repulsion between Co and another atom", "Short-range repulsion between Ir and another atom"], "about": "The energy of two neutral atoms as they're pushed together, over that of the separate atoms in the same method. It sets how an ion scatters and slows in plasma etching, sputtering and implantation. Each value is that of the lowest electronic state found with the nuclei at rest. A real collision can be too fast to stay in that state, and can eject electrons, and in a solid the neighbours change the last few eV.", "method": "All-electron calculations in PySCF, spin-unrestricted, with scalar relativity (spin-free X2C), Gaussian nuclei, density fitting and no spin–orbit coupling. The basis is Dyall's uncontracted all-electron triple-zeta one, to which we added even-tempered diffuse functions, and d and f functions in its gaps. It has no counterpoise correction. Of the functionals, r²SCAN is the main one, and only ωB97M-V has a term for dispersion.", "search": "At each distance r²SCAN searched the spins and the numbers of filled σ, π, δ and φ orbitals, in the like double-zeta basis, with real orbitals and the symmetry C2v. It moved one electron at a time, tried the neighbouring distances' configurations and orbitals, and tried opposite spins on the two atoms. The other methods ranked up to twelve of its configurations within 2 eV of its lowest, in that basis. Its own lowest few and each of theirs were then run in the triple-zeta basis, where each method gives its lowest. They all start from r²SCAN's orbitals, so they can miss a state that it puts higher or lacks, as where Hartree–Fock would part the two spins further, or slide into another of the same symmetry. No solution's stability was tested, so one may be a saddle point, and too high. For each free atom, up to eight within 2 eV were run in every method. A d-block atom was also run from every high-spin filling of its s and d orbitals, and of their hybrids. Under about 100 eV, Hartree–Fock then made a like search of its own for the pair, and gives the lower of its two results. MP2 and CCSD(T) weren't run on that search's states.", "correlated_methods": "CCSD(T) is unrestricted MP2 in the triple-zeta basis, plus the difference between CCSD(T) and MP2 in the double-zeta one, without its highest empty orbitals. For the pair it's the lowest over the configurations that are lowest in r²SCAN, ωB97M-V or MP2. A run with an amplitude over 0.6 has broken down, and isn't counted, for the pair or for an atom. CCSD(T) also needs the same Hartree–Fock determinant in both bases. So under 100 eV it isn't given where a jump in the difference between their MP2 correlation energies suggests otherwise, as at about 0.2% of points. MP2 and CCSD(T) correlate the outer 18 of the 104 electrons, and are given only at distances where a gap still lies between those and the rest. In MP2 tests of four heavy pairs that freeze shallow shells, that raised the repulsion by up to 4% at 20 to 110 eV, and by up to 16% at a few eV.", "formulas": "ZBL, Kr–C and Molière aren't calculations of this pair. They're the general screened Coulomb formulas that simulators of sputtering and implantation use, with the last two on Firsov's screening length, as in SDTrimSP's manual (Mutzke et al., report IPP 2019-02).", "numerical_checks": "A sample of 89 pairs was searched again, about twice as widely. Atoms with open d shells are the hardest to search, and there is one such atom in 39 of those pairs, and two in 14. Of the sample's 1845 distances, the second search was over 0.05 eV lower at 5 (at worst by 0.08 eV, for Mg–La at 2.2 Å, or 4% of its energy of 2.11 eV), and the first at 4 (at worst by 0.12 eV, for Br–Zr at 2 Å, or 7.1% of its energy of -1.67 eV). At 24 test geometries of 12 pairs, a much finer grid, exact integrals on the same density, and dropping fewer nearly dependent functions each moved r²SCAN's repulsion by at most 0.004 eV, and at most 0.7%.", "lab_check": "This sort of pair hasn't been checked against measurements, which we have only for pairs of noble gases. Pairs of noble gases missed our check against 26 curves of 14 pairs, which were fitted to the scattering of fast beams between 1954 and 1974, and mostly come from one review (Leonas, Sov. Phys. Usp. 15, 266 (1973)). At the middles of those curves, from 0.4 to 78 eV, r²SCAN's closest approach is off by a mean 5.4% (the mark was 5%, the signed mean is +3.7% and the worst 13%), CCSD(T)'s by 5.4% and the ZBL formula's by 9.7%. In its changes between pairs, of a mean 0.61 Å, r²SCAN is off by 21% (the mark was a third), with the right sign in 219 of the 222 over 0.1 Å.", "doubts": ["CCSD(T) puts the free Co atom's configuration that is lowest in r²SCAN 0.7 eV over another. So the two methods' curves end in unlike atoms, and r²SCAN's last few eV are less sure, as are the formulas' errors against them.", "All the methods lack spin–orbit coupling, which is strong in Ir. In rough tests of six pairs with W, Pt, Pb or Bi (smeared r²SCAN without spin, in the double-zeta basis), it raised the repulsion by 8 to 48% at 2 to 5 eV, and moved it by up to 5% near 35 eV, and by at most 0.6% over 200 eV. So the last few eV are probably too low, and the free atom's spin needn't be the real one's.", "Some of these results are doubtful; see the notes after them."], "free_atoms_in_r²SCAN": {"Co": {"spin": 3, "highest_filled_level_eV": -4.22}, "Ir": {"spin": 3, "highest_filled_level_eV": -5.71}}, "energies_eV": [{"distance_Å": 0.35, "r²SCAN": 7425.6, "LDA": 7406.9, "PBE0": 7421.4, "ωB97M-V": 7425.3, "Hartree–Fock": 7433.0, "MP2": 7426.5, "CCSD(T)": 7428.2, "ZBL": 8163.4, "Kr–C": 7469.2, "Molière": 8417.7}, {"distance_Å": 0.4, "r²SCAN": 5015.2, "LDA": 5000.9, "PBE0": 5012.0, "ωB97M-V": 5015.1, "Hartree–Fock": 5019.0, "ZBL": 5640.6, "Kr–C": 5122.4, "Molière": 6036.5}, {"distance_Å": 0.45, "r²SCAN": 3507.0, "LDA": 3495.2, "PBE0": 3504.6, "ωB97M-V": 3507.3, "Hartree–Fock": 3510.5, "ZBL": 4007.1, "Kr–C": 3606.9, "Molière": 4422.2}, {"distance_Å": 0.5, "r²SCAN": 2519.2, "LDA": 2509.4, "PBE0": 2517.6, "ωB97M-V": 2520.1, "Hartree–Fock": 2523.2, "ZBL": 2911.4, "Kr–C": 2595.8, "Molière": 3290.8}, {"distance_Å": 0.6, "r²SCAN": 1347.2, "LDA": 1339.9, "PBE0": 1346.6, "ωB97M-V": 1348.9, "Hartree–Fock": 1352.0, "ZBL": 1619.7, "Kr–C": 1416.6, "Molière": 1884.0}, {"distance_Å": 0.7, "r²SCAN": 728.7, "LDA": 723.2, "PBE0": 728.4, "ωB97M-V": 730.1, "Hartree–Fock": 732.6, "ZBL": 949.8, "Kr–C": 815.2, "Molière": 1112.3}, {"distance_Å": 0.8, "r²SCAN": 408.1, "LDA": 403.8, "PBE0": 408.1, "ωB97M-V": 409.4, "Hartree–Fock": 412.0, "ZBL": 579.1, "Kr–C": 487.5, "Molière": 671.0}, {"distance_Å": 0.9, "r²SCAN": 236.3, "LDA": 232.5, "PBE0": 236.4, "ωB97M-V": 237.5, "Hartree–Fock": 240.9, "MP2": 237.1, "CCSD(T)": 238.2, "ZBL": 364.2, "Kr–C": 299.9, "Molière": 411.3}, {"distance_Å": 1.0, "r²SCAN": 139.3, "LDA": 135.8, "PBE0": 139.7, "ωB97M-V": 140.6, "Hartree–Fock": 145.1, "MP2": 139.6, "CCSD(T)": 141.2, "ZBL": 235.0, "Kr–C": 188.3, "Molière": 255.3}, {"distance_Å": 1.1, "r²SCAN": 82.59, "LDA": 79.08, "PBE0": 83.1, "ωB97M-V": 83.9, "Hartree–Fock": 89.56, "MP2": 82.02, "CCSD(T)": 84.43, "ZBL": 155.1, "Kr–C": 120.1, "Molière": 160.1}, {"distance_Å": 1.2, "r²SCAN": 48.75, "LDA": 45.29, "PBE0": 49.4, "ωB97M-V": 50.05, "Hartree–Fock": 56.96, "MP2": 47.28, "CCSD(T)": 50.38, "ZBL": 104.4, "Kr–C": 77.51, "Molière": 101.2}, {"distance_Å": 1.3, "r²SCAN": 28.27, "LDA": 24.9, "PBE0": 29.1, "ωB97M-V": 29.76, "Hartree–Fock": 37.35, "MP2": 26.52, "CCSD(T)": 29.85, "ZBL": 71.57, "Kr–C": 50.5, "Molière": 64.45}, {"distance_Å": 1.4, "r²SCAN": 15.88, "LDA": 12.55, "PBE0": 16.77, "ωB97M-V": 17.54, "Hartree–Fock": 25.19, "MP2": 13.76, "CCSD(T)": 17.44, "ZBL": 49.88, "Kr–C": 33.15, "Molière": 41.28}, {"distance_Å": 1.5, "r²SCAN": 8.088, "LDA": 5.005, "PBE0": 9.147, "ωB97M-V": 9.911, "Hartree–Fock": 17.14, "MP2": 6.692, "CCSD(T)": 9.689, "ZBL": 35.3, "Kr–C": 21.89, "Molière": 26.57}, {"distance_Å": 1.6, "r²SCAN": 3.154, "LDA": 0.479, "PBE0": 4.474, "ωB97M-V": 5.293, "Hartree–Fock": 11.43, "MP2": 2.427, "CCSD(T)": 4.998, "ZBL": 25.32, "Kr–C": 14.53, "Molière": 17.18}, {"distance_Å": 1.8, "r²SCAN": -1.572, "LDA": -4.125, "PBE0": -0.417, "ωB97M-V": 0.312, "Hartree–Fock": 4.63, "MP2": -1.407, "CCSD(T)": -0.296, "ZBL": 13.5, "Kr–C": 6.48, "Molière": 7.266}, {"distance_Å": 2.0, "r²SCAN": -2.874, "LDA": -5.32, "PBE0": -1.828, "ωB97M-V": -1.263, "Hartree–Fock": 1.542, "MP2": -1.335, "CCSD(T)": -1.599, "ZBL": 7.488, "Kr–C": 2.928, "Molière": 3.111}], "closest_approach": {"about": "The turning point of a head-on collision with that energy in the centre-of-mass frame, by interpolating each method's energies.", "values": [{"energy_eV": 1, "distance_Å": {"r²SCAN": 1.665, "LDA": 1.585, "PBE0": 1.714, "ωB97M-V": 1.754, "MP2": 1.642, "CCSD(T)": 1.722, "ZBL": 2.757, "Kr–C": 2.275, "Molière": 2.271}, "formulas'_errors_in_%_of_r²SCAN's_distance": {"ZBL": 65.6, "Kr–C": 36.6, "Molière": 36.4}, "of_the_methods_but_Hartree–Fock": {"spread_in_%_of_r²SCAN's_distance": 10.1, "against_ZBL": "all stop the atoms closer together"}}, {"energy_eV": 3, "distance_Å": {"r²SCAN": 1.604, "LDA": 1.538, "PBE0": 1.642, "ωB97M-V": 1.668, "Hartree–Fock": 1.883, "MP2": 1.583, "CCSD(T)": 1.653, "ZBL": 2.332, "Kr–C": 1.994, "Molière": 2.009}, "formulas'_errors_in_%_of_r²SCAN's_distance": {"ZBL": 45.3, "Kr–C": 24.3, "Molière": 25.2}, "of_the_methods_but_Hartree–Fock": {"spread_in_%_of_r²SCAN's_distance": 8.1, "against_ZBL": "all stop the atoms closer together"}}, {"energy_eV": 10, "distance_Å": {"r²SCAN": 1.471, "LDA": 1.429, "PBE0": 1.486, "ωB97M-V": 1.498, "Hartree–Fock": 1.631, "MP2": 1.447, "CCSD(T)": 1.495, "ZBL": 1.9, "Kr–C": 1.692, "Molière": 1.725}, "formulas'_errors_in_%_of_r²SCAN's_distance": {"ZBL": 29.2, "Kr–C": 15.0, "Molière": 17.3}, "of_the_methods_but_Hartree–Fock": {"spread_in_%_of_r²SCAN's_distance": 4.8, "against_ZBL": "all stop the atoms closer together"}}, {"energy_eV": 30, "distance_Å": {"r²SCAN": 1.289, "LDA": 1.27, "PBE0": 1.294, "ωB97M-V": 1.298, "Hartree–Fock": 1.355, "MP2": 1.279, "CCSD(T)": 1.299, "ZBL": 1.548, "Kr–C": 1.424, "Molière": 1.472}, "formulas'_errors_in_%_of_r²SCAN's_distance": {"ZBL": 20.1, "Kr–C": 10.4, "Molière": 14.2}, "of_the_methods_but_Hartree–Fock": {"spread_in_%_of_r²SCAN's_distance": 2.3, "against_ZBL": "all stop the atoms closer together"}}, {"energy_eV": 100, "distance_Å": {"r²SCAN": 1.063, "LDA": 1.057, "PBE0": 1.064, "ωB97M-V": 1.066, "Hartree–Fock": 1.077, "MP2": 1.063, "CCSD(T)": 1.067, "ZBL": 1.211, "Kr–C": 1.142, "Molière": 1.203}, "formulas'_errors_in_%_of_r²SCAN's_distance": {"ZBL": 13.9, "Kr–C": 7.3, "Molière": 13.1}, "of_the_methods_but_Hartree–Fock": {"spread_in_%_of_r²SCAN's_distance": 1.0, "against_ZBL": "all stop the atoms closer together"}}, {"energy_eV": 300, "distance_Å": {"r²SCAN": 0.856, "LDA": 0.853, "PBE0": 0.856, "ωB97M-V": 0.857, "Hartree–Fock": 0.858, "ZBL": 0.944, "Kr–C": 0.9, "Molière": 0.966}, "formulas'_errors_in_%_of_r²SCAN's_distance": {"ZBL": 10.3, "Kr–C": 5.2, "Molière": 12.9}, "of_the_methods_but_Hartree–Fock": {"spread_in_%_of_r²SCAN's_distance": 0.4, "against_ZBL": "all stop the atoms closer together"}}, {"energy_eV": 1000, "distance_Å": {"r²SCAN": 0.648, "LDA": 0.647, "PBE0": 0.648, "ωB97M-V": 0.648, "Hartree–Fock": 0.649, "ZBL": 0.69, "Kr–C": 0.662, "Molière": 0.721}, "formulas'_errors_in_%_of_r²SCAN's_distance": {"ZBL": 6.5, "Kr–C": 2.2, "Molière": 11.2}, "of_the_methods_but_Hartree–Fock": {"spread_in_%_of_r²SCAN's_distance": 0.2, "against_ZBL": "all stop the atoms closer together"}}, {"energy_eV": 3000, "distance_Å": {"r²SCAN": 0.4733, "LDA": 0.4727, "PBE0": 0.4732, "ωB97M-V": 0.4733, "Hartree–Fock": 0.4735, "ZBL": 0.4952, "Kr–C": 0.4776, "Molière": 0.516}, "formulas'_errors_in_%_of_r²SCAN's_distance": {"ZBL": 4.6, "Kr–C": 0.9, "Molière": 9.0}, "of_the_methods_but_Hartree–Fock": {"spread_in_%_of_r²SCAN's_distance": 0.1, "against_ZBL": "all stop the atoms closer together"}}]}, "momentum_transfer_cross_section": {"about": "The classical scattering integral of 1 − cos θ over the impact area, at that energy in the centre-of-mass frame, by our own quadrature. A calculated curve counts only where it's positive, so the pair's attraction is left out. The nuclear stopping is the energy that the moving atom loses to one at rest, integrated over the impact area, and so is that area times half its loss in a head-on collision. It's for the elements' mean masses, and leaves out electronic stopping.", "values": [{"energy_eV": 100, "area_Å²": {"r²SCAN": 4.04, "LDA": 3.98, "PBE0": 4.04, "ωB97M-V": 4.05, "MP2": 4.02, "CCSD(T)": 4.07, "ZBL": 5.33, "Kr–C": 4.68, "Molière": 5.13}, "formulas'_errors_in_%_of_r²SCAN's_area": {"ZBL": 32.0, "Kr–C": 15.9, "Molière": 26.9}, "nuclear_stopping": {"Co on Ir": {"energy_in_the_laboratory_eV": 131, "eV_Å²": {"r²SCAN": 190.0, "ZBL": 250.0}}, "Ir on Co": {"energy_in_the_laboratory_eV": 426, "eV_Å²": {"r²SCAN": 618.0, "ZBL": 816.0}}}}, {"energy_eV": 300, "area_Å²": {"r²SCAN": 2.68, "LDA": 2.66, "PBE0": 2.68, "ωB97M-V": 2.68, "ZBL": 3.31, "Kr–C": 2.99, "Molière": 3.4}, "formulas'_errors_in_%_of_r²SCAN's_area": {"ZBL": 23.4, "Kr–C": 11.7, "Molière": 26.9}, "nuclear_stopping": {"Co on Ir": {"energy_in_the_laboratory_eV": 392, "eV_Å²": {"r²SCAN": 377.0, "ZBL": 465.0}}, "Ir on Co": {"energy_in_the_laboratory_eV": 1278, "eV_Å²": {"r²SCAN": 1230.0, "ZBL": 1520.0}}}}, {"energy_eV": 1000, "area_Å²": {"r²SCAN": 1.58, "LDA": 1.57, "PBE0": 1.57, "ωB97M-V": 1.58, "ZBL": 1.83, "Kr–C": 1.68, "Molière": 1.98}, "formulas'_errors_in_%_of_r²SCAN's_area": {"ZBL": 16.0, "Kr–C": 6.6, "Molière": 25.5}, "nuclear_stopping": {"Co on Ir": {"energy_in_the_laboratory_eV": 1307, "eV_Å²": {"r²SCAN": 740.0, "ZBL": 858.0}}, "Ir on Co": {"energy_in_the_laboratory_eV": 4262, "eV_Å²": {"r²SCAN": 2410.0, "ZBL": 2800.0}}}}, {"energy_eV": 3000, "area_Å²": {"r²SCAN": 0.889, "LDA": 0.887, "PBE0": 0.888, "ωB97M-V": 0.889, "ZBL": 0.98, "Kr–C": 0.909, "Molière": 1.08}, "formulas'_errors_in_%_of_r²SCAN's_area": {"ZBL": 10.3, "Kr–C": 2.3, "Molière": 21.0}, "nuclear_stopping": {"Co on Ir": {"energy_in_the_laboratory_eV": 3920, "eV_Å²": {"r²SCAN": 1250.0, "ZBL": 1380.0}}, "Ir on Co": {"energy_in_the_laboratory_eV": 12785, "eV_Å²": {"r²SCAN": 4080.0, "ZBL": 4500.0}}}}]}, "electronic_states": {"about": "In r²SCAN. The screening is the energy as a share of the bare nuclei's repulsion. The spin is the excess of electrons with one spin over those with the other, or 2S. Where S² is well over S(S + 1), the determinant mixes several spin states, and its spin needn't be the true ground state's. Other methods' spins are given where their lowest configuration's differs. A dipole is positive if the second atom's end is. The next configuration's energy is over the lowest's, and is given only where one that was run lies within 1 eV. It has to differ in its numbers of σ, π, δ or φ electrons, or of doubly filled orbitals.", "values": [{"distance_Å": 0.35, "screening": 0.0868, "electrons": "36 σ, 44 π, 20 δ, 4 φ", "spin": 0, "S²": 0.0, "highest_filled_level_eV": -5.67, "dipole_D": -2.85, "starts_tried": 7}, {"distance_Å": 0.4, "screening": 0.067, "electrons": "36 σ, 44 π, 20 δ, 4 φ", "spin": 0, "S²": 0.0, "highest_filled_level_eV": -5.13, "dipole_D": 0.23, "next_configuration_eV": 0.74, "starts_tried": 7}, {"distance_Å": 0.45, "screening": 0.0527, "electrons": "36 σ, 44 π, 20 δ, 4 φ", "spin": 0, "S²": 0.0, "highest_filled_level_eV": -4.96, "dipole_D": 1.41, "next_configuration_eV": 0.28, "starts_tried": 10}, {"distance_Å": 0.5, "screening": 0.0421, "electrons": "37 σ, 43 π, 20 δ, 4 φ", "spin": 2, "S²": 2.01, "highest_filled_level_eV": -4.65, "dipole_D": 3.19, "spin_in_other_methods": {"ωB97M-V": 0}, "next_configuration_eV": 0.18, "starts_tried": 12}, {"distance_Å": 0.6, "screening": 0.027, "electrons": "38 σ, 42 π, 20 δ, 4 φ", "spin": 2, "S²": 2.76, "highest_filled_level_eV": -5.17, "dipole_D": 0.6, "next_configuration_eV": 0.21, "starts_tried": 20}, {"distance_Å": 0.7, "screening": 0.017, "electrons": "38 σ, 42 π, 20 δ, 4 φ", "spin": 2, "S²": 2.12, "highest_filled_level_eV": -4.92, "dipole_D": 0.05, "starts_tried": 26}, {"distance_Å": 0.8, "screening": 0.0109, "electrons": "38 σ, 42 π, 20 δ, 4 φ", "spin": 2, "S²": 2.12, "highest_filled_level_eV": -4.73, "dipole_D": 0.01, "next_configuration_eV": 0.91, "starts_tried": 18}, {"distance_Å": 0.9, "screening": 0.0071, "electrons": "38 σ, 42 π, 20 δ, 4 φ", "spin": 2, "S²": 2.14, "highest_filled_level_eV": -4.63, "dipole_D": 0.06, "next_configuration_eV": 0.71, "starts_tried": 22}, {"distance_Å": 1.0, "screening": 0.00465, "electrons": "38 σ, 42 π, 20 δ, 4 φ", "spin": 2, "S²": 2.14, "highest_filled_level_eV": -4.48, "dipole_D": 0.21, "next_configuration_eV": 0.44, "starts_tried": 23}, {"distance_Å": 1.1, "screening": 0.00303, "electrons": "38 σ, 42 π, 20 δ, 4 φ", "spin": 2, "S²": 2.13, "highest_filled_level_eV": -4.26, "dipole_D": 0.48, "next_configuration_eV": 0.16, "starts_tried": 16}, {"distance_Å": 1.2, "screening": 0.00195, "electrons": "39 σ, 41 π, 20 δ, 4 φ", "spin": 2, "S²": 2.0, "highest_filled_level_eV": -4.33, "dipole_D": 0.76, "next_configuration_eV": 0.03, "starts_tried": 34}, {"distance_Å": 1.3, "screening": 0.00123, "electrons": "39 σ, 41 π, 20 δ, 4 φ", "spin": 2, "S²": 2.01, "highest_filled_level_eV": -4.26, "dipole_D": 0.52, "next_configuration_eV": 0.12, "starts_tried": 34}, {"distance_Å": 1.4, "screening": 0.000742, "electrons": "39 σ, 41 π, 20 δ, 4 φ", "spin": 2, "S²": 2.01, "highest_filled_level_eV": -4.25, "dipole_D": 0.19, "spin_in_other_methods": {"Hartree–Fock": 4, "MP2": 0}, "next_configuration_eV": 0.05, "starts_tried": 36}, {"distance_Å": 1.5, "screening": 0.000405, "electrons": "39 σ, 42 π, 19 δ, 4 φ", "spin": 4, "S²": 6.03, "highest_filled_level_eV": -4.49, "dipole_D": -0.04, "spin_in_other_methods": {"LDA": 2, "PBE0": 2, "ωB97M-V": 2, "MP2": 0, "CCSD(T)": 2}, "next_configuration_eV": 0.17, "starts_tried": 43}, {"distance_Å": 1.6, "screening": 0.000169, "electrons": "39 σ, 42 π, 19 δ, 4 φ", "spin": 4, "S²": 6.03, "highest_filled_level_eV": -4.53, "dipole_D": -0.51, "spin_in_other_methods": {"ωB97M-V": 2, "Hartree–Fock": 6, "MP2": 0}, "next_configuration_eV": 0.39, "starts_tried": 40}, {"distance_Å": 1.8, "screening": -9.45e-05, "electrons": "39 σ, 42 π, 19 δ, 4 φ", "spin": 4, "S²": 6.04, "highest_filled_level_eV": -4.12, "dipole_D": -1.37, "spin_in_other_methods": {"Hartree–Fock": 6, "MP2": 0}, "next_configuration_eV": 0.51, "starts_tried": 43}, {"distance_Å": 2.0, "screening": -0.000192, "electrons": "40 σ, 42 π, 18 δ, 4 φ", "spin": 6, "S²": 12.07, "highest_filled_level_eV": -4.64, "dipole_D": -0.1, "spin_in_other_methods": {"LDA": 4, "PBE0": 4, "ωB97M-V": 4}, "next_configuration_eV": 0.0, "starts_tried": 54}]}, "convergence_with_the_basis": [{"distance_Å": 0.5, "r²SCAN_eV": {"double_zeta": 2559.7, "triple_zeta": 2519.2, "quadruple_zeta": 2515.8}, "triple_over_quadruple_in_%": 0.1}, {"distance_Å": 0.9, "r²SCAN_eV": {"double_zeta": 241.3, "triple_zeta": 236.3, "quadruple_zeta": 235.4}, "triple_over_quadruple_in_%": 0.4}, {"distance_Å": 1.3, "r²SCAN_eV": {"double_zeta": 29.2, "triple_zeta": 28.27, "quadruple_zeta": 28.07}, "triple_over_quadruple_in_%": 0.7}, {"distance_Å": 1.6, "r²SCAN_eV": {"double_zeta": 3.371, "triple_zeta": 3.154, "quadruple_zeta": 3.143}, "triple_over_quadruple_in_%": 0.4}], "against_VASP": {"about": "How close VASP's PAW files can come. These are other runs than those above: r²SCAN without spin and with Fermi smearing of 0.3 eV, for the pair and its atoms, so that both codes treat spin and occupations alike. The values are free energies. VASP had its PBE-made files, a cubic box of 11 Å and the stated cutoff. Its error is against PySCF with all electrons, and includes those of its frozen cores, its overlapping spheres, its cutoff and its box, and that of PySCF's basis. The box's reached 3.5% in tests with Cs, at 3 eV. VASP's error is given as a percentage only where the all-electron repulsion is over 3 eV. A null is a run that didn't converge or finish, as VASP's may not where its spheres overlap far.", "values": [{"distance_Å": 1.0, "all_electrons_eV": 137.2, "VASP_eV": {"Co and Ir at 400 eV": 55.37, "Co_pv and Ir at 400 eV": 100.7, "Co_sv_GW and Ir_sv_GW at 900 eV": 180.8}, "error_in_%": {"Co and Ir at 400 eV": -59.7, "Co_pv and Ir at 400 eV": -26.6, "Co_sv_GW and Ir_sv_GW at 900 eV": 31.7}}, {"distance_Å": 1.1, "all_electrons_eV": 80.32, "VASP_eV": {"Co and Ir at 400 eV": 33.34, "Co_pv and Ir at 400 eV": 57.49, "Co_sv_GW and Ir_sv_GW at 900 eV": 102.2}, "error_in_%": {"Co and Ir at 400 eV": -58.5, "Co_pv and Ir at 400 eV": -28.4, "Co_sv_GW and Ir_sv_GW at 900 eV": 27.2}}, {"distance_Å": 1.2, "all_electrons_eV": 46.32, "VASP_eV": {"Co and Ir at 400 eV": 19.95, "Co_pv and Ir at 400 eV": 32.42, "Co_sv_GW and Ir_sv_GW at 900 eV": 56.16}, "error_in_%": {"Co and Ir at 400 eV": -56.9, "Co_pv and Ir at 400 eV": -30.0, "Co_sv_GW and Ir_sv_GW at 900 eV": 21.3}}, {"distance_Å": 1.3, "all_electrons_eV": 25.8, "VASP_eV": {"Co and Ir at 400 eV": 11.73, "Co_pv and Ir at 400 eV": 18.1, "Co_sv_GW and Ir_sv_GW at 900 eV": 29.78}, "error_in_%": {"Co and Ir at 400 eV": -54.5, "Co_pv and Ir at 400 eV": -29.9, "Co_sv_GW and Ir_sv_GW at 900 eV": 15.4}}, {"distance_Å": 1.4, "all_electrons_eV": 13.36, "VASP_eV": {"Co and Ir at 400 eV": 6.438, "Co_pv and Ir at 400 eV": 9.742, "Co_sv_GW and Ir_sv_GW at 900 eV": 14.86}, "error_in_%": {"Co and Ir at 400 eV": -51.8, "Co_pv and Ir at 400 eV": -27.1, "Co_sv_GW and Ir_sv_GW at 900 eV": 11.2}}, {"distance_Å": 1.5, "all_electrons_eV": 5.796, "VASP_eV": {"Co and Ir at 400 eV": 2.751, "Co_pv and Ir at 400 eV": 4.548, "Co_sv_GW and Ir_sv_GW at 900 eV": 6.364}, "error_in_%": {"Co and Ir at 400 eV": -52.5, "Co_pv and Ir at 400 eV": -21.5, "Co_sv_GW and Ir_sv_GW at 900 eV": 9.8}}, {"distance_Å": 1.6, "all_electrons_eV": 1.187, "VASP_eV": {"Co and Ir at 400 eV": 0.026, "Co_pv and Ir at 400 eV": 1.044, "Co_sv_GW and Ir_sv_GW at 900 eV": 1.423}}, {"distance_Å": 1.8, "all_electrons_eV": -3.195, "VASP_eV": {"Co and Ir at 400 eV": -3.268, "Co_pv and Ir at 400 eV": -2.969, "Co_sv_GW and Ir_sv_GW at 900 eV": -3.126}}, {"distance_Å": 2.0, "all_electrons_eV": -4.404, "VASP_eV": {"Co and Ir at 400 eV": -4.351, "Co_pv and Ir at 400 eV": -4.288, "Co_sv_GW and Ir_sv_GW at 900 eV": -4.372}}, {"distance_Å": 2.2, "all_electrons_eV": -4.32, "VASP_eV": {"Co and Ir at 400 eV": -4.266, "Co_pv and Ir at 400 eV": -4.261, "Co_sv_GW and Ir_sv_GW at 900 eV": -4.297}}, {"distance_Å": 2.4, "all_electrons_eV": null, "VASP_eV": {"Co and Ir at 400 eV": -3.733, "Co_pv and Ir at 400 eV": -3.736, "Co_sv_GW and Ir_sv_GW at 900 eV": -3.757}}]}, "notes_on_the_results": {"doubts": ["At 1.5, 1.6, 1.8 Å a coupled-cluster amplitude is over 0.25, so one determinant describes the pair poorly, and MP2 and CCSD(T) are less sure there.", "At 1.3, 1.4, 1.5, 1.6 Å MP2 is over 1.5 eV and over 10% from CCSD(T), so its second order isn't enough there."]}, "run_times": ["a free atom's levels in PySCF, in r²SCAN and then Hartree–Fock, to choose its frozen core, 2 runs (1 atoms): 7 to 10 s each on 16 vCPUs (AMD EPYC).", "all-electron runs of a free atom in PySCF: a search of its configurations in r²SCAN, and then LDA, PBE0, ωB97M-V, Hartree–Fock, MP2 and CCSD(T), 2 runs (1 atoms): 96 to 340 s each on 16 vCPUs (AMD EPYC, Intel Xeon).", "all-electron runs of the pair at each distance in PySCF: a search of its configurations in r²SCAN, and then LDA, PBE0, ωB97M-V, Hartree–Fock, MP2 and CCSD(T) (2 atoms): 13,413 s on 32 vCPUs (AMD EPYC).", "a search of the pair's configurations, in all-electron Hartree–Fock in PySCF (2 atoms): 7,393 s on 32 vCPUs (AMD EPYC).", "all-electron runs of a free atom in PySCF, from each high-spin filling of its s and d orbitals: r²SCAN, LDA, PBE0, ωB97M-V, Hartree–Fock, MP2 and CCSD(T), 2 runs (1 atoms): 125 to 779 s each on 16 vCPUs (AMD EPYC).", "all-electron r²SCAN single points without spin in PySCF, of the pair and its atoms (2 atoms): 364 s on 16 vCPUs (AMD EPYC)."]}